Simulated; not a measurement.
{"formula": "C15H12S4", "space_group": "P2_12_12", "property": "spin–orbit splittings at the band edges", "method": {"name": "r²SCAN with spin–orbit coupling", "program": "dft", "known_error": "In our tests on 11 semiconductors with no atom heavier than tellurium, r²SCAN's split-off energies were typically 5% under the measured ones (in Carrier and Wei, arXiv:cond-mat/0403409), while its gaps are usually too narrow, and its spin splittings have had only one test against measurement (Sakano et al., arXiv:1205.3005)."}, "notes": ["The bands, and so the gap, were made self-consistent with spin–orbit coupling, with no atom moved.", "Coordinates of k are in the reciprocal axes of the conventional cell."], "caution": "The crystal's structure or ground state is in some doubt; see the notes after the results.", "values": {"r²SCAN_gap_without_the_coupling_eV": 1.77, "r²SCAN_gap_with_the_coupling_eV": 1.77, "valence_top_at": "Γ", "conduction_bottom_at": "zone-boundary point k = (0, 0, 0.5)", "valence_spin_splitting_meV": 0, "valence_spin_splitting_coefficient_α_eV_Å": "under 0.05", "conduction_spin_splitting_meV": 0, "conduction_spin_splitting_coefficient_α_eV_Å": "under 0.05"}, "structure": {"cell": {"a": 11.495, "b": 14.403, "c": 4.105}, "sites": [["C", "2a", 0, 0, 0.1852], ["C", "4c", -0.0002, 0.2819, 0.7471], ["C", "4c", -0.0015, 0.3643, 0.9212], ["C", "4c", 0.1055, 0.1404, 0.5429], ["C", "4c", 0.1025, 0.2297, 0.7181], ["C", "4c", 0.0997, 0.3969, 0.0672], ["C", "4c", 0.2042, 0.2643, 0.8632], ["C", "4c", 0.2028, 0.3472, 0.0343], ["H", "4c", 0.0824, 0.5976, 0.9431], ["H", "4c", 0.0802, 0.7407, 0.632], ["H", "4c", 0.0771, 0.0119, 0.036], ["H", "4c", 0.0987, 0.4604, 0.2091], ["H", "4c", 0.2183, 0.8729, 0.8527], ["H", "4c", 0.2163, 0.7245, 0.1586], ["S", "4c", 0.0316, 0.8966, 0.4123], ["S", "4c", 0.2246, 0.0786, 0.4847]], "relaxed_in": "r²SCAN+rVV10", "starting_structure": "a measured one from the Crystallography Open Database"}, "ground_state": {"method": "r²SCAN+rVV10", "program": "dft", "energy_above_hull_meV_per_atom": 175, "magnetic_order": "none"}, "notes_on_the_results": {"notes": ["Without the coupling, neither edge is a threefold level that lies clear of the other bands, so no split-off energy is given.", "Spins at the valence edge: the band's two branches lie within 1 meV of each other. Near Γ they have no splitting that is linear in k, or one with a coefficient under 0.05 eV Å. The fit gives about 0.009, which is too small to be resolved here.", "Spins at the conduction edge: the band's two branches lie within 1 meV of each other. Near the zone-boundary point k = (0, 0, 0.5) they have no splitting that is linear in k, or one with a coefficient under 0.05 eV Å. The fit gives about 0.010, which is too small to be resolved here.", "The remaining notes are on the crystal's structure and ground state.", "Its volume ends 6% smaller than in the measured structure from which it began. The calculation leaves out thermal and zero-point expansion.", "In our tests on crystals of molecules, so narrow a gap in r²SCAN+rVV10 was typically 25 to 40% narrower than HSE06's, which may itself be too narrow."]}, "run_times": {"this_property": ["r²SCAN single point (62 atoms, 12 k-points): 63 s on 4 vCPUs (Intel Xeon).", "r²SCAN single point (62 atoms, 56 k-points): 21 s on 16 vCPUs (Intel Xeon).", "r²SCAN single point with band energies, 3 runs (62 atoms, 12 k-points): from 11 s (bands at 13 k-points) to 41 s (bands at 46 k-points) on 16 vCPUs, summing to 69 s.", "r²SCAN+SOC single point with band energies (62 atoms, 12 k-points, with a search for the band edges over many further k-points): 4.3 min on 16 vCPUs (Intel Xeon).", "Together these used 97 vCPU-minutes."]}}